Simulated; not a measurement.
{"formula": "SnO2", "space_group": "P4_2/mnm", "property": "a dopant's or impurity's charge states, levels and formation energy", "of": {"defect": "interstitial Co"}, "series": ["Guests between the atoms in SnO2 (P4_2/mnm)", "Co between the atoms in different crystals"], "results": {"r²SCAN": {"method": {"name": "r²SCAN supercell at one k-point, searched from several starting structures in PBEsol, corrected for its size, and set against HSE06's band edges, with the energies of the states that are stable or nearly so from a larger supercell of 144 atoms", "program": "VASP 6.6.1 for the supercells and the alignment of the band edges, and our DFT code for the host's permittivities, gap in HSE06 and competing phases, with our own scripts for the search, the relaxations and the size correction", "known_error": "As it's run here, against 10 measured levels of interstitials (all in Si or Ge), this method was 0.08 eV off on average, or 7% of the gap (18% at worst), where guessing mid-gap is 27% off. Any that it didn't find in the gap (2) count as at its edge. That passed our mark. The tests of the method as it's run here weren't blind: the calculation, and our rules for which values count, were refined after results on those cases had been seen, though nothing was fitted to them. Formation energies were checked only for 8 interstitial 3d metals in Si, and were 0.43 eV (16%) from measured ones on average, and mostly too low.", "formation_energies": "They are VASP's, all lowered by 0.22 eV, which is our DFT code's difference from it on single points at a charge of +3, each with its own elements. That is because VASP's PAW files here are lighter."}, "values": {"host_band_gap_in_HSE06_eV": 2.85, "stable_charges": [3, 2, 1], "further_charges_may_be_stable": true, "transition_levels": [{"charges": "+3/+2", "above_valence_band_eV": 1.66, "below_conduction_band_eV": 1.2}, {"charges": "+2/+1", "above_valence_band_eV": null, "below_conduction_band_eV": null}], "formation_energy_with_fermi_level_at_valence_band_top_eV": {"+4": -4.64, "+3": -4.81, "+2": -3.15, "+1": null}, "formation_energy_with_fermi_level_in_mid_gap_eV": -0.53, "growth_for_these_energies": {"favours_the_defect": "most", "chemical_potentials_from_elements_at_0_K_eV": {"Co": 0.0}, "in_equilibrium_with": ["elemental Co"]}}, "bader_charges": {"method": "Bader's partition of r²SCAN's density in our DFT code, on VASP's structures and spins, in units of e. They are usually much smaller than formal charges.", "by_the_cell's_charge": {"+3": {"guest": 1.41, "nearest_neighbours": [{"element": "O", "count": 6, "mean_charge": -1.23, "in_the_perfect_crystal": -1.31}]}, "+2": {"guest": 1.26, "nearest_neighbours": [{"element": "O", "count": 6, "mean_charge": -1.3, "in_the_perfect_crystal": -1.31}]}}}, "second_code": {"method": "Our DFT code repeated the stable states in r²SCAN as single points on VASP's structures and spins, with its own PAW files and its own energies of the elements. It then searched each for a lower electronic state, with the spin free and the atoms held. The structures, the band edges, any change in a larger supercell and any hydrogen-like estimate are taken from the first calculation, so those aren't checked.", "levels_above_valence_band": {"(+3/+2)": {"VASP_eV": 1.66, "dft_eV": 1.71, "difference_as_percent_of_the_gap": 2.0}}, "formation_energy_from_the_elements_in_mid_gap": {"dft_eV": -0.53, "difference_as_percent": -68.4}, "search_by_charge": {"+3": "It found no state more than 0.05 eV lower.", "+2": "It found no state more than 0.05 eV lower."}}}, "HSE06": {"method": {"name": "HSE06 supercell at one k-point, with the atoms relaxed from where r²SCAN left them after a search in PBEsol, and also from where the other hybrid did, and corrected for its size, with r²SCAN's changes of energy in a larger supercell of 144 atoms", "program": "Our DFT code, after the semilocal runs in VASP 6.6.1, with our own scripts for the search, the relaxations and the size correction", "known_error": "As it's run here, against 9 measured levels of interstitials (all in Si or Ge), this method was 0.13 eV off on average, or 12% of the gap (28% at worst), where guessing mid-gap is 26% off. Any that it didn't find in the gap (2) count as at its edge. That missed our pass mark, since it lacked over a fifth of the levels. It gave no value for 1 more. The tests of the method as it's run here weren't blind: the calculation, and our rules for which values count, were refined after results on those cases had been seen, though nothing was fitted to them."}, "values": {"host_band_gap_eV": 2.86, "stable_charges": null, "transition_levels": [{"charges": "+3/+2", "above_valence_band_eV": 1.04, "below_conduction_band_eV": 1.82}, {"charges": "+2/+1", "above_valence_band_eV": null, "below_conduction_band_eV": null}, {"charges": "+1/0", "above_valence_band_eV": null, "below_conduction_band_eV": null}]}}, "DD-RSH-CAM": {"method": {"name": "DD-RSH-CAM supercell at one k-point, with the atoms relaxed from where r²SCAN left them after a search in PBEsol, and also from where the other hybrid did, and corrected for its size, with r²SCAN's changes of energy in a larger supercell of 144 atoms", "program": "Our DFT code, after the semilocal runs in VASP 6.6.1, with our own scripts for the search, the relaxations and the size correction", "known_error": "As it's run here, against 9 measured levels of interstitials (all in Si or Ge), this method was 0.23 eV off on average, or 20% of the gap (54% at worst), and mostly too high, where guessing mid-gap is 26% off. Any that it didn't find in the gap (2) count as at its edge. That missed our pass mark, since it lacked over a fifth of the levels. It gave no value for 1 more. The tests of the method as it's run here weren't blind: the calculation, and our rules for which values count, were refined after results on those cases had been seen, though nothing was fitted to them."}, "values": {"host_band_gap_eV": 4.14, "stable_charges": null, "transition_levels": [{"charges": "+3/+2", "above_valence_band_eV": 1.57, "below_conduction_band_eV": 2.57}, {"charges": "+2/+1", "above_valence_band_eV": null, "below_conduction_band_eV": null}, {"charges": "+1/0", "above_valence_band_eV": null, "below_conduction_band_eV": null}], "capture_of_a_carrier": {"charge_before": 3, "captures": "electron", "zero_phonon_line_eV": 2.57, "relaxation_energy_eV": 1.05, "mean_phonon_energy_meV": 73, "huang_rhys_factor": 14.3, "classical_barrier_to_nonradiative_capture_eV": 0.55, "emission_peak_if_radiative_eV": 1.52, "emission_width_at_300_K_eV": 0.69}}}}, "formation_energy_from_the_elements_in_mid_gap": {"about": "The guest comes from its element at 0 K, and any atom that it replaces returns to its own, so no compound limits their chemical potentials. The Fermi level is in the middle of HSE06's gap, and each method has its own lowest charge there. The elements have r²SCAN's structures and magnetic orders in each method, but for weak moments and moves worth under 0.05 eV, and any change that r²SCAN found in a larger supercell is added in each. Unless it's noted otherwise, the r²SCAN and rev-vdW-DF2 values are VASP's, shifted by our DFT code's difference from it on single points in r²SCAN. The HSE06 value comes from the same code and supercells as its levels, with no dispersion forces. The rev-vdW-DF2 value comes from single points in VASP on r²SCAN's structures and spins, at each charge within 0.5 eV of the lowest in r²SCAN. HSE06's and rev-vdW-DF2's formation energies haven't been checked against measurements. The shift of VASP's values is 0.22 eV downwards.", "r²SCAN": {"program": "VASP, shifted towards our DFT code", "charge": 3, "energy_eV": -0.53}, "HSE06": {"no_value": "It isn't settled in this method."}, "rev-vdW-DF2": {"program": "VASP, shifted towards our DFT code", "charge": 3, "energy_eV": -0.33}, "agreement": {"on_the_sign": "they agree", "spread_eV": 0.2, "spread_as_percent_of_the_mean_size": 47}}, "explaining_quantities": {"about": "These are for the first supercell, and the charges that came out stable, except those whose energy is only an estimate. Each functional relaxes from the last one's structure, and stops once it's predicted to gain under 8 meV more (16 in r²SCAN, after its first step), so distances may be a few hundredths of an Å off its own minimum, or still the last one's. One k-point can split bonds that should be equal, by as much as 6% for a soft centre in a narrow gap, and so a splitting of that size doesn't show a real distortion. A guest's move off its site may be false too. Orbitals are Kohn–Sham ones at the supercell's one k-point, which misses the band edges, and count from that functional's own valence-band top with no correction for the cell's charge, so they aren't transition levels. The nearest atoms needn't all be bonded.", "host_band_edges_on_r²SCAN's_structure_with_the_mean_potentials_aligned": {"r²SCAN": {"valence_band_top_eV": 0.0, "conduction_band_bottom_eV": 1.8}, "HSE06": {"valence_band_top_eV": -0.92, "conduction_band_bottom_eV": 1.93}}, "host_static_permittivity_in_r²SCAN_principal_values": [9.6, 12.0, 12.0], "r²SCAN": {"moments_and_shares": "within VASP's atomic spheres", "by_charge": {"+3": {"nearest_atoms_Å": {"O": [1.85, 1.85, 1.98, 1.98, 1.98, 1.98]}, "largest_move_of_a_host_atom_Å": 0.38, "the_cell's_moment_μB": 0, "highest_filled_orbital": {"eV": -0.19, "percent_on_the_guest": 54}, "lowest_empty_orbital": {"eV": 2.03, "percent_on_the_guest": 70}}, "+2": {"nearest_atoms_Å": {"O": [1.91, 1.91, 2.17, 2.17, 2.17, 2.17]}, "largest_move_of_a_host_atom_Å": 0.26, "the_cell's_moment_μB": 3, "moment_on_the_guest_μB": 2.59, "highest_filled_orbital": {"eV": 0.8, "percent_on_the_guest": 86}, "lowest_empty_orbital": {"eV": 2.36, "percent_on_the_guest": 90}}}}, "HSE06": {"moments_and_shares": "Hirshfeld's and Voronoi's, in our DFT code", "by_charge": {"+3": {"is_settled": false, "nearest_atoms_Å": {"O": [1.84, 1.84, 1.97, 1.97, 1.97, 1.97]}, "largest_move_of_a_host_atom_Å": 0.38, "the_cell's_moment_μB": 0, "highest_filled_orbital": {"eV": -0.29, "percent_on_the_guest": 2}, "lowest_empty_orbital": {"eV": 3.6, "percent_on_the_guest": 5}}, "+2": {"is_settled": false, "nearest_atoms_Å": {"O": [1.91, 1.91, 2.17, 2.17, 2.17, 2.17]}, "largest_move_of_a_host_atom_Å": 0.27, "the_cell's_moment_μB": 3, "moment_on_the_guest_μB": 2.61, "highest_filled_orbital": {"eV": 0.52, "percent_on_the_guest": 35}, "lowest_empty_orbital": {"eV": 3.68, "percent_on_the_guest": 2}}}}, "DD-RSH-CAM": {"moments_and_shares": "Hirshfeld's and Voronoi's, in our DFT code", "by_charge": {"+3": {"is_settled": false, "nearest_atoms_Å": {"O": [1.82, 1.82, 2.09, 2.1, 2.09, 2.1]}, "largest_move_of_a_host_atom_Å": 0.33, "the_cell's_moment_μB": 4, "moment_on_the_guest_μB": 3.34, "highest_filled_orbital": {"eV": -0.3, "percent_on_the_guest": 0}, "lowest_empty_orbital": {"eV": 4.89, "percent_on_the_guest": 7}}, "+2": {"is_settled": false, "nearest_atoms_Å": {"O": [1.91, 1.91, 2.17, 2.17, 2.17, 2.17]}, "largest_move_of_a_host_atom_Å": 0.27, "the_cell's_moment_μB": 3, "moment_on_the_guest_μB": 2.73, "highest_filled_orbital": {"eV": 0.01, "percent_on_the_guest": 18}, "lowest_empty_orbital": {"eV": 5.02, "percent_on_the_guest": 1}}}}}, "structure": {"host": {"relaxed_in": "r²SCAN", "relaxed_by": "our DFT code", "cell": {"a": 4.759, "c": 3.201}, "sites": [["Sn", "2a", 0, 0, 0], ["O", "4f", 0.3059, 0.3059, 0]], "starting_structure": "a measured one from the Crystallography Open Database"}, "defect_in_r²SCAN": {"supercell_vectors_Å": [[9.519, 0.0, 0.0], [0.0, 9.519, 0.0], [0.0, 0.0, 9.603]], "the_16_nearest_atoms_from_the_guest_by_charge_Å": {"+3": [["O", -1.02, 1.55, 0.0], ["O", 1.02, -1.55, 0.0], ["O", -1.22, -0.74, 1.36], ["O", -1.23, -0.75, -1.36], ["O", 1.23, 0.75, -1.36], ["O", 1.23, 0.75, 1.36], ["Sn", -2.66, 0.08, 0.0], ["Sn", 2.66, -0.08, 0.0], ["Sn", -0.01, -2.5, -1.63], ["Sn", 0.01, 2.5, 1.63], ["Sn", -0.01, -2.5, 1.63], ["Sn", 0.01, 2.5, -1.63], ["O", 0.95, 3.31, 0.0], ["O", -0.95, -3.31, 0.0], ["O", -0.91, 1.49, 3.18], ["O", -0.91, 1.49, -3.18]], "+2": [["O", -1.06, 1.59, 0.0], ["O", 1.06, -1.59, 0.0], ["O", -1.36, -0.83, 1.47], ["O", 1.36, 0.83, -1.47], ["O", 1.36, 0.83, 1.48], ["O", -1.36, -0.83, -1.48], ["Sn", -2.64, 0.05, 0.0], ["Sn", 2.64, -0.05, 0.0], ["Sn", 0.02, 2.49, -1.63], ["Sn", 0.02, 2.49, 1.63], ["Sn", -0.02, -2.49, 1.63], ["Sn", -0.02, -2.49, -1.63], ["O", -0.95, -3.3, 0.0], ["O", 0.95, 3.3, 0.0], ["O", -0.92, 1.48, 3.17], ["O", -0.92, 1.49, -3.17]]}}}, "notes": {"on all the methods": ["Charges from +5 to +1 were calculated, in a supercell of 72 atoms whose images lie 9.5 Å apart. There, at one mean-value k-point, away from Γ, VASP relaxed 73 defect structures with PBEsol, and then, with r²SCAN, the best at each charge that the defect held. A relaxation stops, often at its first step in the second functional, once it is predicted to gain under 4 meV more in the first or 8 meV in the second (16 after its first step), and that gain is counted. One that runs out of steps may have up to 50 meV left. The size correction (after Kumagai and Oba) uses a static permittivity of 9.6 to 12.0 by axis. Of the structures in PBEsol, 40 began from random places, at charges of +4, +3, +2 and +1. Where PBEsol left other forms near the best there, the lowest few were relaxed in r²SCAN too. That stage found no clearly lower state that is counted. Its best at +5 was so far from stable in PBEsol that it was taken no further.", "Only its likeliest places and some random ones were calculated, so a lower one may have been missed.", "A guest that takes a host atom's site, and leaves that atom between the others, can count as this defect too, but the search often misses such forms. The values aren't compared with those of the two as separate defects, which may cost less.", "Only the nearest neighbours are listed, so longer bonds may be left out.", "Every value leaves out spin–orbit coupling, which in r²SCAN hardly changes the host's gap.", "The host was relaxed with its symmetry kept. On a coarser k-mesh that both codes took, VASP's gap with the supercell's PAW files differs from our DFT code's in HSE06 by −0.016 eV (−0.5%), and in DD-RSH-CAM by −0.038 eV (−0.9%).", "DD-RSH-CAM's share of exact exchange comes from the electronic permittivity in r²SCAN, and wasn't made self-consistent. Fitted to the screening in the random-phase approximation on r²SCAN's bands, its inverse range is 1.46 Å⁻¹.", "The search can still miss a lower structure. In 91 settled defects of a random sample, twelve further random starting structures at each charge that they held lowered the least energy at some Fermi level by over 0.1 eV in 11, in r²SCAN's first supercell. The median of those falls was 0.4 eV (17% of the gap), and the largest 1.9 eV. Counting unstable charges too, 27 of 424 states fell by over 0.1 eV. This record's values include no such further random structures.", "To scale any error here, 0.1 eV is 3.5% of this crystal's gap in HSE06. The tests and other runs of ours that the methods' notes cite mostly used earlier builds of the programs."], "on r²SCAN": ["Aligned by the mean electrostatic potential, HSE06's valence-band top lies 0.92 eV below r²SCAN's, and its conduction-band bottom 0.13 eV above r²SCAN's, whose gap is 1.80 eV with the supercell's settings. Unless it is said below, a deep level stays put while those edges move, so its depth changes by that edge's shift.", "With r²SCAN, VASP also relaxed the states that are stable or nearly so in a larger supercell, of 144 atoms whose images lie 13.5 Å apart, and corrected them likewise. That changed their energies by +0.05 eV at +3, +0.06 eV at +2 and +0.02 eV at +1. One more state was run in that cell, but at a charge of +4, a carrier that was held in the first cell didn't stay localised there by our test, which can be too strict, so its energy is less sure. The results include those changes, while the structures are the first cell's. Any other charge takes the change of the nearest one that was repeated. Counting from the valence-band top, the first cell alone gave (+3/+2) at 1.64 eV; (+2/+1) not settled; (+1/0) not settled.", "The level (+2/+1) isn't given: a further electron may well be held like the one before it, but this method can't show how deeply. It isn't known whether the defect can turn negative.", "At a charge of +3, it has 6 O at 1.85 to 1.98 Å. At a charge of +2, with three unpaired electrons and 87% of the atoms' spin on one Co, it has 6 O at 1.91 to 2.17 Å.", "Where Co has a partly filled d or f shell, its levels are less sure, since r²SCAN misplaces such a shell. The spin isn't settled, since in the first supercell, with one unpaired electron the charge of +2 lies only about 0.08 eV higher than with three.", "These further numbers aren't settled. By r²SCAN's own states, at +4, +3, +2 and +1, (+2/+1) lies 0.01 eV inside the conduction band.", "Whether a charge more negative than +1 is stable isn't known, since that turns on an energy that this method can't give.", "These numbers aren't settled, and are only for information. With the Fermi level at the valence-band top, the formation energy came out at −0.40 eV or less at a charge of +1 and 2.43 eV or less at 0. A bound isn't a run's energy, but that of the next charge with a weakly bound carrier added.", "With the Fermi level less than 1.60 eV above the valence-band top its energy is below zero, so it would form until it had pushed the Fermi level back.", "The size correction reaches 3.3 eV in the first supercell, so the energy at a charge of +4 and +3 is less sure. HSE06 often makes so wide a gap too narrow, by a few tenths of an eV or, in the widest, by over 2 eV, so levels may lie further from one edge or both than is given, and one just inside the true gap may be missed. The edges' error also passes into the formation energies of charged states, and of those with a shallow or localised carrier.", "The chemical potentials rest on energies at 0 K in r²SCAN, by our DFT code, of the elements, the host and any competing phases, each relaxed within its symmetry and searched for lower magnetic states in small cells. Those phases were picked from lists of known and predicted crystals by earlier calculations and learned potentials' estimates, so one may have been missed. Unmeasured cells that seem to be only the host with a little of the guest weren't counted."], "on HSE06": ["Our DFT code then relaxed the perfect cell and six of the defect's structures in HSE06, on the same lattice. The perfect cell's atoms hardly moved. The valence-band top and the gap of 2.86 eV are HSE06's by our DFT code for the crystal's own cell, whose atoms were relaxed likewise, but on a k-mesh and with its symmetry kept. That widened the gap by 0.01 eV.", "At each structure's end our DFT code searched for a lower electronic state, with the net spin free. The atoms were held in that search, so it can miss a state that is lower only once they have moved. For the states that count it found none more than 0.03 eV lower.", "At a charge of +3 the defect was also relaxed from the structure and spin that it has in DD-RSH-CAM, which gave no clearly lower state that it holds tightly.", "With r²SCAN, VASP also relaxed the states that are stable or nearly so in a larger supercell, of 144 atoms whose images lie 13.5 Å apart, and corrected them likewise. That changed their energies by +0.05 eV at +3, +0.06 eV at +2 and +0.02 eV at +1. One more state was run in that cell, but at a charge of +4, a carrier that was held in the first cell didn't stay localised there by our test, which can be too strict, so its energy is less sure. HSE06 wasn't run in that cell, and its energies at those charges are given the same changes. Any other charge takes the change of the nearest one that was repeated.", "As the Fermi level rises through the gap, the defect's charge seems to go from +3 to +2, then +1, then 0. (+3/+2) lies 1.04 eV above the valence-band top and 1.82 eV below the conduction-band bottom. (+2/+1) isn't settled: at a charge of +1, a further electron may well be held like the one before it, but this method can't show by how much. (+1/0) isn't settled: at a charge of +1, a further electron may well be held like the one before it, but this method can't show by how much. It isn't known whether the defect can turn negative.", "Counting from the valence-band top, the study from r²SCAN's energies, in HSE06's gap of 2.85 eV on r²SCAN's structure, has (+3/+2) at 1.66 eV; (+2/+1) not settled; (+1/0) not settled. Not all of that study's levels are settled.", "At a charge of +3, it has 6 O at 1.84 to 1.97 Å. At a charge of +2, with three unpaired electrons and 87% of the atoms' spin on one Co, it has 6 O at 1.91 to 2.17 Å.", "The defect's own relaxation in HSE06 gained 0.06 eV at +4, 0.02 eV at +3, 0.01 eV at +2 and 0.02 eV at +1.", "Where Co has a partly filled d or f shell, its levels are less sure, since its starting structures and spins come from semilocal functionals, and a hybrid too can misplace such a shell.", "These further numbers aren't settled. By HSE06's own states, at +4, +3, +2 and +1, (+2/+1) lies 0.41 eV inside the conduction band.", "HSE06 often makes so wide a gap too narrow, by a few tenths of an eV or, in the widest, by over 2 eV, so levels may lie further from one edge or both than is given, and one just inside the true gap may be missed."], "on DD-RSH-CAM": ["Our DFT code then relaxed the perfect cell and six of the defect's structures in DD-RSH-CAM, on the same lattice. The perfect cell's atoms moved by up to 0.01 Å, which gained 0.02 eV, and the defect's structures were given the same moves beforehand. The valence-band top and the gap of 4.14 eV are DD-RSH-CAM's by our DFT code for the crystal's own cell, whose atoms were relaxed likewise, but on a k-mesh and with its symmetry kept. That widened the gap by 0.02 eV. DD-RSH-CAM's share of exact exchange falls from 100% at short range to 24% at long range, which is the inverse of the crystal's electronic permittivity, and is half way between at 0.3 Å.", "At each structure's end our DFT code searched for a lower electronic state, with the net spin free. The atoms were held in that search, so it can miss a state that is lower only once they have moved. At a charge of +3 the state that counts is that search's, with four unpaired electrons, and lies 0.94 eV below the state with no net spin from which the search began, which is part of its gain on relaxing.", "At a charge of +3 the defect was also relaxed from the structure and spin that it has in HSE06, which gave no clearly lower state that it holds tightly.", "With r²SCAN, VASP also relaxed the states that are stable or nearly so in a larger supercell, of 144 atoms whose images lie 13.5 Å apart, and corrected them likewise. That changed their energies by +0.05 eV at +3, +0.06 eV at +2 and +0.02 eV at +1. One more state was run in that cell, but at a charge of +4, a carrier that was held in the first cell didn't stay localised there by our test, which can be too strict, so its energy is less sure. DD-RSH-CAM wasn't run in that cell, and its energies at those charges are given the same changes. Any other charge takes the change of the nearest one that was repeated.", "As the Fermi level rises through the gap, the defect's charge seems to go from +3 to +2, then +1, then 0. (+3/+2) lies 1.57 eV above the valence-band top and 2.57 eV below the conduction-band bottom. (+2/+1) isn't settled: at a charge of +1, a further electron may well be held like the one before it, but this method can't show by how much. (+1/0) isn't settled: at a charge of +1, a further electron may well be held like the one before it, but this method can't show by how much. It isn't known whether the defect can turn negative.", "Counting from the valence-band top, the study from r²SCAN's energies, in HSE06's gap of 2.9 eV, has (+3/+2) at 1.66 eV; (+2/+1) not settled; (+1/0) not settled. That puts (+3/+2) 1.20 eV below HSE06's conduction-band bottom. Not all of that study's levels are settled.", "At a charge of +3, with four unpaired electrons and 84% of the atoms' spin on one Co, it has 6 O at 1.82 to 2.10 Å. At a charge of +2, with three unpaired electrons and 91% of the atoms' spin on one Co, it has 6 O at 1.91 to 2.17 Å.", "In DD-RSH-CAM some of the charge is in a band at a charge of +1, so that state is left out.", "The defect's own relaxation in DD-RSH-CAM gained 0.11 eV at +4, 1.03 eV at +3 and 0.04 eV at +2.", "At a charge of +3 the defect can capture an electron from the conduction-band bottom, which frees 2.57 eV. The atoms then move, by 1.7 amu^½ Å in mass-weighted distance, and give 1.05 eV to phonons, so the emission peaks at 1.52 eV. Of that relaxation, 0.32 eV is the correction for the cell's size, mostly for the ions' polarisation beyond it. The motion and its forces are only those within the cell. By the forces that set off that motion, the phonons' mean energy is 73 meV, and so the Huang–Rhys factor is 14. That makes the band 0.65 eV wide at half its height in the cold, and 0.69 eV at 300 K. The two states' parabolas cross 0.55 eV up, which is the classical barrier to capture without light. Any error in DD-RSH-CAM's gap passes into these energies. Stiff modes rule the phonons' mean energy, so the Huang–Rhys factor is a lower bound. This isn't the light of a transition within Co's own d or f shells, which wasn't calculated. This hybrid's light, as it's calculated here, wasn't checked against measurement.", "Where Co has a partly filled d or f shell, its levels are less sure, since its starting structures and spins come from semilocal functionals, and a hybrid too can misplace such a shell.", "These further numbers aren't settled. A state at a charge of +1 isn't counted, since some of the charge is in a band. If it is counted, then by DD-RSH-CAM's own states, at +4, +3, +2 and +1, (+2/+1) lies 0.02 eV inside the conduction band. The energy of so spread an electron depends on the cell. At its one k-point, the perfect crystal's lowest empty level lies 1.07 eV above the conduction-band bottom, and the electron gains up to 0.45 eV by exchange with itself.", "In our tests on oxides of Zn, Cd or main-group metals, DD-RSH-CAM's gap was usually wider than the measured one, in nine of them by 0.7 eV on average. So this gap may be too wide, and levels may lie nearer one edge or both than is given."]}, "run_times": ["HSE06 single point, with a search for lower states, in our DFT code (72 atoms): 282 s on 8 vCPUs (AMD EPYC).", "HSE06 relaxation, with a search for lower states, in our DFT code, 7 runs (72 to 73 atoms): 135 to 7,797 s each on 8 vCPUs (AMD EPYC, Intel Xeon).", "HSE06 band edges of the host in our DFT code (6 atoms): 7 s on 16 vCPUs (AMD EPYC).", "HSE06 relaxation of the host's own cell in our DFT code (6 atoms): 16 s on 8 vCPUs (AMD EPYC).", "HSE06 band edges of the host in our DFT code (6 atoms): 15 s on 8 vCPUs (AMD EPYC).", "DD-RSH-CAM single point, with a search for lower states, in our DFT code, 2 runs (72 to 73 atoms): 334 to 3,032 s each on 8 vCPUs (AMD EPYC, Intel Xeon).", "DD-RSH-CAM relaxation, with a search for lower states, in our DFT code, 7 runs (72 to 73 atoms): 217 to 21,394 s each on 8 vCPUs (AMD EPYC, Intel Xeon).", "DD-RSH-CAM band edges of the host in our DFT code (6 atoms): 11 s on 16 vCPUs (AMD EPYC).", "DD-RSH-CAM relaxation of the host's own cell in our DFT code (6 atoms): 16 s on 8 vCPUs (AMD EPYC).", "DD-RSH-CAM band edges of the host in our DFT code (6 atoms): 15 s on 8 vCPUs (AMD EPYC).", "HSE06 single point of a reference in our DFT code (2 atoms): 372 s on 8 vCPUs (AMD EPYC).", "r²SCAN single point, with a search for lower states, in our DFT code, 3 runs (72 to 73 atoms): 32 to 454 s each on 8 vCPUs (AMD EPYC, Intel Xeon).", "r²SCAN single point of a reference in our DFT code (2 atoms): 17 s on 8 vCPUs (AMD EPYC)."]}